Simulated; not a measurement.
{"formula": "Cs2NaYbCl6", "space_group": "Fm-3m", "property": "altermagnetism and spin splitting", "method": {"name": "r²SCAN+rVV10", "program": "dft", "known_error": "Its classing of a given order agreed with a second analysis for all 137 antiferromagnets in our tests, so it is as sure as the calculated order and structure."}, "notes": ["These values belong to the calculated collinear order, which may well not be the real one, and another order would have others.", "In the calculated order, spins are opposed in half of the Yb–Yb pairs at 7.47 Å and in all at 10.57 Å. The real crystal's pattern can be another.", "The values leave out spin–orbit coupling.", "The remaining notes are on the crystal's structure and ground state.", "r²SCAN binds trivalent Yb too weakly, by about 0.6 eV for each Yb atom beyond its usual error, and divalent YbCl₂ by 0.4, in our tests against measurement. It also puts Yb's filled 4f levels too high, which narrows the gap of a compound of divalent Yb or closes it.", "Beside the open 4f shell of trivalent Ce, Eu or Yb, the gap in r²SCAN+rVV10 usually opens at the 4f levels, and was 4 to 8 times too narrow in our tests on five oxides.", "With spin–orbit coupling a gap in r²SCAN+rVV10 is usually too narrow, so it needn't be nearer the real one than the gap without.", "r²SCAN+rVV10 can choose the wrong magnetic order, or give one to a crystal that really has none."], "caution": "The crystal's structure or ground state is in some doubt; see the notes after the results.", "values": {"is_altermagnet": false, "largest_spin_moment_within_a_sphere_μB": 0.89}, "structure": {"cell": {"a": 10.569}, "sites": [["Cs", "8c", 0.25, 0.25, 0.25], ["Na", "4a", 0, 0, 0], ["Yb", "4b", 0.5, 0.5, 0.5], ["Cl", "24e", 0.2559, 0, 0]], "relaxed_in": "r²SCAN+rVV10", "starting_structure": "a calculated one from the Materials Project"}, "ground_state": {"method": "r²SCAN+rVV10", "program": "dft", "energy_above_hull_meV_per_atom": 0, "magnetic_order": "antiferromagnetic", "kind_of_order_is_decided_in_this_method": false}, "notes_on_the_results": {"notes": ["It isn't an altermagnet, since a translation takes one spin's atoms to the other's, which makes the two spins' bands the same at every k-point. None of the orders that were searched is one.", "The remaining notes are on the crystal's structure and ground state.", "The magnetic order is undecided, since the lowest states are too close to rank with confidence. The spins lie 7.5 Å or more apart and hardly couple, so they would be paramagnetic at all but the lowest temperatures.", "A distortion to a lower symmetry strains the crystal by up to 0.5%, which is averaged out in the structure that is given."]}}